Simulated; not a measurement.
{"formula": "La5CoRh", "space_group": "P2_1/m", "property": "plasma frequency and Fermi velocity", "method": {"name": "r²SCAN", "program": "The DFT code and BoltzTraP2 26.3.1", "known_error": "In our tests on 28 metals, its plasma frequencies missed the measured ones by 13% in the median and were mostly too high, most of all in the magnets Fe and FeSn, at 1.7 and 2.6 times the measured."}, "notes": ["BoltzTraP2 interpolated the bands from 2608 irreducible k-points. The sums over the Fermi surface are at 300 K, without spin–orbit coupling. The plasma frequency is Drude's, unscreened. All electrons are taken to have one mean free path λ, which isn't calculated. Correlations that make electrons heavier are left out.", "These are the figures of the magnetic order that is given, and can change much with that order.", "The remaining notes are on the crystal's structure and ground state.", "r²SCAN puts the magnetic metals Cr, Fe and Co too low in energy beside many of their compounds, so one that has been made can seem unstable, most of all where that element is among its competing phases."], "caution": "The crystal's structure or ground state is in some doubt; see the notes after the results.", "structure": {"cell": {"a": 7.493, "b": 3.965, "c": 14.995, "beta": 93.25}, "sites": [["La", "2e", 0.0784, 0.25, 0.211], ["La", "2e", 0.1214, 0.25, 0.6039], ["La", "2e", 0.4199, 0.25, 0.7984], ["La", "2e", 0.6353, 0.25, 0.5901], ["La", "2e", 0.7858, 0.25, 0.0131], ["Co", "2e", 0.0784, 0.25, 0.8745], ["Rh", "2e", 0.619, 0.25, 0.3736]], "relaxed_in": "r²SCAN", "starting_structure": "a calculated one from the Alexandria database"}, "values": {"plasma_frequency_eV": 1.84, "rms_fermi_velocity_1e5_m_per_s": 2.19, "resistivity_times_mean_free_path_1e-16_ohm_m2": 34.6, "lowest_plasma_frequency_eV": 1.33, "highest_plasma_frequency_eV": 2.4, "resistivity_times_mean_free_path_along_best_axis_1e-16_ohm_m2": 22.1, "resistivity_times_mean_free_path_along_worst_axis_1e-16_ohm_m2": 55.6, "spin_polarisation_of_current_percent": 3}, "ground_state": {"method": "r²SCAN", "program": "dft", "energy_above_hull_meV_per_atom": 62, "magnetic_order": "ferromagnetic", "kind_of_order_is_decided_in_this_method": false}, "notes_on_the_results": {"notes": ["The plasma frequency is 2.40 eV along b, 1.62 at 8° from a and 1.33 at 8° from the normal to the ab plane, with a root mean square of 1.84.", "The resistivity times λ is 22.1 × 10⁻¹⁶ Ω m² along b, 42.6 at 9° from a and 55.6 at 9° from the normal to the ab plane, with a harmonic mean of 34.6.", "The mean plasma frequency is 1.32 eV for the majority spin and 1.28 eV for the minority spin, which add in squares. In these sums the two spins have 0.42 and 0.44 states per eV and atom, with root-mean-square velocities of 2.24 and 2.13 × 10⁵ m/s. With one relaxation time, the current's spin polarisation is 3%, in favour of the majority spin.", "The remaining notes are on the crystal's structure and ground state.", "The magnetic order is undecided, since a rougher run with opposed spins, which are slight within the atomic spheres, ended near or below parallel spins and wasn't followed up. DFT often gives a metal weak moments that the real one lacks, so this one's may not be real."]}, "run_times": {"this_property": ["r²SCAN single point with band energies, 14 runs (14 atoms, 216 k-points, spin-polarised): from 2.2 min (bands at 143 k-points) to 3.7 min (bands at 474 k-points) on 16 vCPUs, summing to 42 min.", "BoltzTraP2, band interpolation and Boltzmann transport, 5 runs (14 atoms): from 3 s (21 bands, 55 irreducible k-points) to 33 s (22 bands, 2,608 irreducible k-points) on 4 vCPUs (Intel Xeon), summing to 52 s.", "Together these used 11 vCPU-hours."]}}